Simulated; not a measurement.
{"formula": "Sr2Rh4Ge3Sb", "space_group": "P-4m2", "property": "relaxed structure and formation energy", "method": {"name": "r²SCAN", "program": "dft", "known_error": "On alloys and other crystals with few anions or none in our tests, it missed measured formation enthalpies by 0.05 eV per atom and volumes by 1.5% on average. Its competing phases and elements may have used any of our builds. Put on one zero, their energies agreed within 0.13 meV per atom in nine of ten, but about one magnetic run in fifty ended in another state."}, "notes": ["A learned potential took the relaxation's first steps, and DFT finished it. No distortion of lower symmetry was looked for, except any that an order of spins or orbitals brings, so the crystal may be unstable against one.", "The values with spin–orbit coupling rest on a further run, with no atom moved. All the others leave it out.", "The hull is built from a list of measured and predicted phases of these elements, in the same method. Most of those were relaxed by a learned potential and then loosely by DFT, which in a few left the potential's cell as it was.", "In our tests the cohesive energies of 22 transition metals missed by 0.4 eV per atom on average, and a compound carries its elements' errors in proportion.", "The states at the Fermi level are averaged over about 0.1 eV.", "A label such as Rh1 counts that element's sites, in the structure's order.", "The formation energy is relative to fcc Sr (ferromagnetic in r²SCAN, unlike the real metal; the moments lower that metal by about 8 meV per Sr atom), fcc Rh, diamond Ge and rhombohedral Sb.", "Our list of phases has no other structure of this formula, so none was compared."], "values": {"formation_energy_eV_per_atom": -0.746, "energy_above_hull_meV_per_atom": 88, "cohesive_energy_eV_per_atom": 4.7, "band_gap_eV": 0.0, "states_at_fermi_level_per_eV_per_atom": 0.48, "unenhanced_sommerfeld_coefficient_mJ_per_K2_per_mol_of_atoms": 1.14, "density_g_per_cm3": 7.88, "volume_Å3_per_atom": 19.51, "magnetic_order": "none", "formation_energy_with_spin_orbit_eV_per_atom": -0.743, "band_gap_with_spin_orbit_eV": 0.0, "states_at_fermi_level_with_spin_orbit_per_eV_per_atom": 0.48, "dimensions_of_bonding": 3, "is_polar": false, "nearest_neighbours_Å": {"Rh–Ge": 2.51, "Rh–Sb": 2.58, "Sr–Rh": 3.32}, "neighbours": {"Sr": "8 Rh (4 at 3.32 and 4 at 3.33 Å), 6 Ge (4 at 3.34 and 2 at 3.40 Å) and 2 Sb at 3.40 Å [1 more Ge at 3.75 Å]", "Rh1 and Rh2": "4 Ge at 2.51 Å, 4 Rh at 3.08 Å and 4 Sr at 3.33 Å", "Rh3": "3 Ge (1 at 2.52 and 2 at 2.58 Å), 2 Sb at 2.58 Å and 4 Sr at 3.32 Å", "Ge1": "4 Rh at 2.58 Å, 4 Sb at 3.08 Å and 4 Sr at 3.40 Å [distorted cuboctahedron]", "Ge2": "5 Rh (4 at 2.51 and 1 at 2.52 Å) and 4 Sr at 3.34 Å [1 more Sr at 3.75 Å]", "Sb": "4 Rh at 2.58 Å, 4 Ge at 3.08 Å and 4 Sr at 3.40 Å [distorted cuboctahedron]"}, "shortest_distances_of_other_pairs_Å": {"Ge–Ge": 3.95}, "lowest_mixture_of_other_formulas": [{"formula": "SrRh2Ge2", "space_group": "I4/mmm", "share_of_atoms": 0.75, "formation_energy_eV_per_atom": -0.85, "structure_is_from": "the Materials Project"}, {"formula": "SrRh2Sb2", "space_group": "P4/nmm", "share_of_atoms": 0.25, "formation_energy_eV_per_atom": -0.785, "structure_is_from": "OQMD"}], "energy_above_that_mixture_meV_per_atom": 88}, "structure": {"cell": {"a": 4.363, "c": 10.253}, "sites": [["Sr", "2g", 0, 0.5, 0.2451], ["Rh", "1a", 0, 0, 0], ["Rh", "1b", 0.5, 0.5, 0], ["Rh", "2g", 0, 0.5, 0.6342], ["Ge", "1c", 0.5, 0.5, 0.5], ["Ge", "2g", 0, 0.5, 0.8797], ["Sb", "1d", 0, 0, 0.5]], "relaxed_in": "r²SCAN", "before_relaxation": {"source": "a calculated one from the Alexandria database", "space_group": "P-4m2", "cell": {"a": 4.408, "c": 10.273}, "sites": [["Sr", "2g", 0, 0.5, 0.2456], ["Rh", "1a", 0, 0, 0], ["Rh", "1b", 0.5, 0.5, 0], ["Rh", "2g", 0, 0.5, 0.6346], ["Ge", "1c", 0.5, 0.5, 0.5], ["Ge", "2g", 0, 0.5, 0.8791], ["Sb", "1d", 0, 0, 0.5]]}}, "notes_on_the_results": {"notes": ["No lower state came from starting with parallel or opposed spins."]}, "run_times": {"relaxation_and_ground_state": ["The learned potential PET-MAD, first guess at the structure, which DFT may not use (10 atoms): 12 s on 4 vCPUs (Intel Xeon).", "r²SCAN single point, 8 runs (10 atoms): from 14 s (192 k-points, light settings) to 45 s (192 k-points, spin-polarised, light settings) on 4 vCPUs (Intel Xeon), summing to 3.4 min.", "r²SCAN single point, 4 runs (20 atoms, spin-polarised, light settings): from 10 s (98 k-points) to 25 s (96 k-points) on 16 vCPUs, summing to 63 s.", "r²SCAN relaxation (10 atoms, 196 k-points, 4 steps): 25 s on 4 vCPUs (Intel Xeon).", "r²SCAN relaxation (10 atoms, 432 k-points, 4 steps): 7 s on 16 vCPUs (AMD EPYC).", "r²SCAN single point with band energies (10 atoms, 256 k-points, bands at 115 k-points): 14 s on 16 vCPUs (Intel Xeon).", "r²SCAN single point with density of states (10 atoms, 147 k-points, 1,176-point k-mesh for the density of states): 14 s on 16 vCPUs (Intel Xeon).", "r²SCAN+SOC single point with density of states (10 atoms, 147 k-points, 1,176-point k-mesh for the density of states): 53 s on 16 vCPUs (Intel Xeon).", "Together these used 56 vCPU-minutes."]}}